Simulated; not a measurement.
{"formula": "Bi3InSn2Se8", "space_group": "C2/m", "property": "point defect", "of": {"defect": "Bi on In's site"}, "method": {"name": "HSE06 supercell at one k-point, with the atoms held where r²SCAN+rVV10 left them after a search in PBEsol, and corrected for its size", "program": "VASP 6.6.1, with our DFT code for the band gap and the permittivities, and pydefect 0.10.1 for the correction", "known_error": "This sort of defect wasn't checked systematically, but donors' levels deeper than 0.1 eV were 0.3 eV from measured ones on average, and anion vacancies' 0.5 eV."}, "notes": ["Charges from +2 to 0 were calculated, in a supercell of 70 atoms whose images lie 12.4 Å apart. There, at one mean-value k-point, away from Γ, VASP relaxed ten defect structures with PBEsol, and then, with r²SCAN+rVV10, the best at each charge that the defect held. A relaxation stops, often at its first step in the second functional, once it is predicted to gain under 4 meV more in the first or 8 meV in the second, and that gain is counted. One that runs out of steps may have up to 50 meV left. The size correction (after Kumagai and Oba) uses a static permittivity of 26 to 69 by axis.", "Only the nearest neighbours are listed, so longer bonds may be left out.", "The remaining notes are on the crystal's structure and ground state.", "Without spin–orbit coupling, the gap in r²SCAN+rVV10 of a compound of Pb, Bi or Po can be far wider than the real one, as it is in PbTe and Bi₂Te₃.", "With spin–orbit coupling a gap in r²SCAN+rVV10 is usually too narrow, so it needn't be nearer the real one than the gap without."], "caution": "Some of these results are doubtful; see the notes after them.", "values": {"host_band_gap_eV": 0.65, "stable_charges": [0], "further_charges_may_be_stable": true, "transition_levels": []}, "structure": {"cell": {"a": 13.636, "b": 4.123, "c": 15.429, "beta": 114.09}, "sites": [["Bi", "2a", 0, 0, 0], ["Bi", "4i", 0.3495, 0, 0.1396], ["In", "2d", 0, 0.5, 0.5], ["Sn", "4i", 0.2819, 0, 0.6428], ["Se", "4i", 0.0028, 0, 0.1918], ["Se", "4i", 0.1184, 0, 0.4648], ["Se", "4i", 0.3354, 0, 0.9365], ["Se", "4i", 0.3397, 0, 0.3209]], "relaxed_in": "r²SCAN+rVV10", "starting_structure": "a calculated one from the Open Quantum Materials Database"}, "ground_state": {"method": "r²SCAN+rVV10", "program": "our DFT code", "energy_above_hull_meV_per_atom": 8, "magnetic_order": "none"}, "notes_on_the_results": {"notes": ["VASP then ran HSE06 on one of the defect's structures and on the perfect cell, with the atoms held. Those are the states that were stable in r²SCAN or might become so, and the hybrid hasn't tested any other charge. The valence-band top is the perfect cell's highest level, moved by r²SCAN's step from its k-point to the true top, and the gap of 0.7 eV is HSE06's by our DFT code. Spin–orbit coupling is left out, and may narrow that gap by up to about 1 eV.", "The defect is neutral at every Fermi level, with no level found in the gap. No positive state was found to be stable in the gap. No negative state was found to be stable in the gap.", "Counting from the valence-band top, the study from r²SCAN+rVV10's energies, in the same gap, has no level in the gap.", "At a charge of 0, it has 6 Se at 2.88 to 2.94 Å, where In had 6 Se at 2.74 to 2.80 Å.", "No run was made at a negative charge, since the search stops where PBEsol shows no level of the defect's own for more electrons, so such a state isn't ruled out.", "The remaining notes are on the crystal's structure and ground state.", "Spin–orbit coupling takes the ground state's density of states at the Fermi level from 0.00 to 0.03 per eV per atom."]}, "run_times": {"this_property": ["Our DFT code, r²SCAN single point (14 atoms, 36 k-points): 12 s on 4 vCPUs (AMD EPYC).", "Our DFT code, r²SCAN single point (14 atoms, 135 k-points): 10 s on 16 vCPUs (Intel Xeon).", "Our DFT code, r²SCAN single point with band energies, 3 runs (14 atoms, 80 k-points): from 26 s (bands at 10 k-points) to 75 s (bands at 98 k-points) on 4 vCPUs (Intel Xeon), summing to 2.2 min.", "Our DFT code, r²SCAN single point with band energies, 3 runs (14 atoms): from 7 s (64 k-points, bands at 4 k-points) to 15 s (80 k-points, bands at 10 k-points) on 16 vCPUs, summing to 32 s.", "Our DFT code, HSE06 single point with band energies (14 atoms, 40 k-points, bands at 4 k-points): 3.2 min on 32 vCPUs (AMD EPYC).", "Our DFT code, r²SCAN DFPT Γ-point phonons, permittivity and Born charges with their ground state (14 atoms, 135 k-points, 270-point k-mesh for the density and further k-points of its own for the field's response): 5.9 min on 16 vCPUs (AMD EPYC).", "pydefect, finite-size charge corrections, 5 runs: 2 s each on 4 vCPUs, summing to 10 s.", "Its runs, timed or not, include those on the perfect crystal, and the semilocal search for the defect's structures."]}}